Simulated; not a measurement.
{"formula": "FeNpBr6", "space_group": "P-31m", "property": "refractive index and optical absorption", "method": {"name": "r²SCAN+U+rVV10 by independent particles, moved to HSE06's gap, without excitons, local fields, phonons or spin–orbit coupling", "program": "dft", "known_error": "We have no test on magnets, and in our tests on 54 other crystals with direct gaps over 1.2 eV, it missed the refractive index measured below the gap by 3% on average."}, "notes": ["Spin–orbit coupling, which is left out, splits a partly filled f shell, and may change the gap and this spectrum markedly.", "The onsets share the error of HSE06's gap. We have no test on such magnets, and in our tests on four magnetic dioxides of actinides HSE06 missed the measured gap by 0.3 eV on average.", "The remaining notes are on the crystal's structure and ground state.", "A partly filled 5f shell has several states in r²SCAN, and a calculation can end in one that is up to 0.1 eV per atom above the lowest, with another gap and another ranking of the magnetic orders.", "The ground state's moments on neptunium are the spins alone, without the orbital moments that spin–orbit coupling brings. The real moments on neptunium, and their order, may be quite different, or they may vanish.", "r²SCAN puts the filled 5f levels of neptunium too high and the empty ones too low, so the real gap may be much wider than r²SCAN's, as it was by 1.5 to 2 eV in our tests of three dioxides.", "r²SCAN+U+rVV10 can choose the wrong magnetic order, or give one to a crystal that really has none."], "caution": "Some of these results are doubtful; see the notes after them.", "values": {"refractive_index_at_long_wavelengths": 1.99, "electronic_permittivity": 3.95, "refractive_index_at_589_nm": 2.07, "refractive_index_at_589_nm_by_polarisation": {"across c": 2.0, "along c": 2.2}, "birefringence_at_long_wavelengths": 0.156, "birefringence_at_589_nm": 0.203, "abbe_number": 14, "onset_of_direct_absorption_at_1_per_μm_eV": 3.07, "onset_above_band_gap_eV": 0.35, "onset_of_direct_absorption_at_10_per_μm_eV": 3.21, "direct_absorption_at_589_nm_per_μm": 0, "efficiency_of_an_ideal_solar_cell_0.5_μm_thick_by_direct_absorption_percent": 3.9}, "structure": {"cell": {"a": 6.672, "c": 6.571}, "sites": [["Fe", "1a", 0, 0, 0], ["Np", "1b", 0, 0, 0.5], ["Br", "6k", 0.321, 0, 0.2338]], "relaxed_in": "r²SCAN+U+rVV10 (U = 2.5 eV on Fe)", "starting_structure": "a calculated one from the Alexandria database"}, "ground_state": {"method": "r²SCAN+U+rVV10", "program": "dft", "energy_above_hull_meV_per_atom": 0, "magnetic_order": "antiferromagnetic"}, "notes_on_the_results": {"notes": ["Every transition is moved up by 1.14 eV, which makes the least direct gap 2.77 eV, as in HSE06. The band gap in HSE06 is 2.72 eV, and without phonons nothing is absorbed between the two.", "The transition across r²SCAN+U+rVV10's least direct gap is forbidden or nearly so: its Kane energy 2|p|²/m is under 0.01 eV. The first transition at that point whose mean Kane energy is 1 eV or more lies 2.71 eV higher.", "Some polarisation reaches 1 per μm at 3.03 eV, and at 3.30 eV all of them do, a spread of 0.27 eV. By axis, it is first reached at 3.29 eV across c and 3.05 eV along c.", "Up to 10 eV, the mean ε₂, smoothed by 0.1 eV, has 5 peaks, of which the lowest in energy and the most prominent are 1.4 at 3.3 eV, 3.6 at 5.8 eV, 3.9 at 6.9 eV and 5.8 at 9.5 eV.", "Sunlight (AM1.5G) offers 3.8 mA/cm² above the band gap of 2.72 eV, of which a film 500 nm thick on a mirror, with no reflection at its front, absorbs 1.8 by direct transitions. With only the radiative loss of a perfect absorber with that gap, a film's efficiency would be 3.9%.", "In a magnet one shift for all transitions is crude, and those within an ion's own shell, which colour many such crystals, are missing. Local fields would lower the index and the absorption most for light polarised perpendicular to its chains. With Np, spin–orbit coupling could lower the edge by anything from almost nothing to about 1.2 eV, and no value from this spectrum is corrected for that. If p, d or f levels of Np form a band edge, spin–orbit coupling mixes them, which can brighten a weak or forbidden transition, though not one that parity forbids, and can shrink the spread between polarisations. r²SCAN+U+rVV10 misplaces the f levels of Np, so the transitions from or to them are unreliable.", "The order of its spins splits polarisations that the given structure makes alike, so the spread of the onsets is unsure, and the birefringence may owe something to that order.", "The remaining notes are on the crystal's structure and ground state.", "The crystal's relaxation began in space group C2/m with 8 atoms in the primitive cell, and ended within 0.03 Å of the higher symmetry of space group P-31m."]}, "run_times": {"this_property": ["HSE06 single point with band energies, 2 runs (16 atoms, 18 k-points, bands at 6 k-points, spin-polarised): 6.5 to 8.9 min each on 32 vCPUs.", "PBEsol+U single point, 2 runs (16 atoms, 9 k-points, spin-polarised): 16 to 17 s each on 4 vCPUs.", "PBEsol+U single point (16 atoms, 9 k-points, spin-polarised): 55 s on 16 vCPUs (Intel Xeon).", "PBEsol+U search for the lowest filling of the orbitals (16 atoms, 9 k-points, spin-polarised, light settings): 2.1 min on 4 vCPUs (AMD EPYC).", "r²SCAN+U+rVV10 single point with independent-particle optics, 2 runs (16 atoms, 96 k-points, spin-polarised): 7.4 min (1 k-point for the optics, 65 empty bands) and 51 min (122 empty bands, k·p interpolation between the k-points) on 16 vCPUs (Intel Xeon).", "Together these used 24 vCPU-hours."]}}